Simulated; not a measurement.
{"material": "amorphous La₇₃Hf₂₇ oxynitride with 6% N", "nominal_atomic_percent": {"Hf": 10.44, "La": 28.21, "N": 3.68, "O": 57.67}, "how_its_cells_were_made": "The learned potential PET-MAD-S 1.6 cooled 6 melts of about 99 atoms (starting temperature 4200 to 4500 K) at 93 to 290 K/ps, with its pressure corrected to DFT's, to 45% of their starting temperature, and then to 300 K in a few ps. VASP, in r²SCAN+rVV10 without spin, then relaxed each glass's atoms and volume at 0 K. Springs kept the hot anions from pairing. So fast a quench leaves more disorder than a real glass has, and the composition may really crystallise or unmix.", "cell": "Number 5 of 6. One cell's values scatter about the glass's.", "atoms_in_the_cell": {"Hf": 10, "La": 27, "N": 3, "O": 56}, "structure": {"method": "A learned potential's quench, last relaxed in r²SCAN+rVV10 by our DFT code.", "cubic_cell_side_angstrom": 11.527, "positions_angstrom": {"Hf": [[3.34, 11.28, 5.74], [8.27, 10.38, 6.57], [2.44, 0.38, 0.64], [8.35, 7.1, 4.11], [7.35, 6.5, 1.31], [1.47, 4.27, 0.48], [7.44, 9.02, 9.73], [6.2, 1.09, 6.43], [9.36, 1.56, 4.13], [9.3, 0.75, 9.08]], "La": [[3.47, 9.93, 8.91], [3.7, 3.23, 6.69], [10.69, 1.04, 0.93], [10.55, 4.81, 3.2], [1.79, 8.0, 5.43], [7.67, 3.2, 0.94], [11.14, 9.62, 9.86], [1.99, 5.91, 8.93], [5.09, 6.62, 6.82], [4.83, 9.05, 0.71], [5.52, 9.0, 4.41], [7.71, 3.75, 8.64], [5.98, 0.87, 9.98], [8.81, 7.02, 7.29], [11.21, 10.28, 3.52], [8.43, 9.82, 1.28], [5.24, 5.86, 10.2], [6.89, 3.99, 4.66], [4.43, 3.04, 0.64], [5.73, 0.71, 3.06], [1.88, 2.16, 3.59], [1.17, 2.05, 9.45], [4.23, 5.75, 3.0], [1.23, 8.04, 1.14], [11.25, 4.28, 6.57], [0.09, 0.31, 6.61], [10.29, 5.99, 10.51]], "N": [[7.59, 0.57, 7.88], [1.26, 2.21, 0.42], [6.88, 7.93, 11.41]], "O": [[6.55, 10.8, 5.54], [8.46, 10.6, 10.43], [8.53, 2.08, 10.38], [11.0, 0.47, 10.27], [8.53, 8.78, 5.22], [0.87, 6.51, 7.01], [1.37, 10.89, 8.5], [3.7, 9.42, 6.59], [8.44, 5.24, 0.1], [1.64, 3.63, 7.8], [0.18, 5.65, 1.19], [2.1, 1.39, 5.93], [8.88, 7.74, 2.22], [9.58, 2.71, 2.31], [6.88, 5.99, 8.48], [4.57, 1.45, 5.07], [9.91, 6.26, 5.01], [9.57, 11.39, 5.37], [7.29, 8.87, 7.71], [3.87, 7.6, 9.2], [0.63, 7.53, 10.36], [4.09, 5.08, 8.08], [1.03, 0.01, 2.07], [3.44, 7.44, 1.52], [3.63, 1.15, 1.95], [0.82, 4.06, 4.47], [9.28, 7.99, 9.49], [9.2, 0.05, 2.61], [0.7, 8.22, 3.4], [3.87, 7.32, 4.74], [7.36, 1.64, 4.66], [4.65, 4.73, 5.2], [6.28, 1.22, 0.68], [6.01, 3.47, 10.27], [3.09, 4.75, 10.95], [7.12, 6.36, 5.6], [10.82, 9.75, 0.8], [10.52, 1.98, 8.02], [5.74, 5.31, 0.98], [6.26, 3.07, 6.92], [11.37, 1.24, 4.19], [9.89, 10.51, 7.93], [9.47, 3.36, 5.07], [4.52, 0.49, 7.5], [9.65, 5.1, 8.28], [5.63, 10.07, 10.06], [0.45, 4.37, 10.22], [1.37, 10.34, 5.32], [6.33, 7.2, 3.02], [8.16, 5.25, 2.97], [3.98, 10.61, 3.99], [6.24, 10.0, 2.3], [5.88, 3.17, 2.65], [2.66, 9.97, 0.02], [3.5, 1.11, 10.53], [2.73, 4.06, 2.13]]}}, "density": {"method": "The volume that VASP's r²SCAN+rVV10 gave after the learned potential's quench.", "known_error": "It was 4% from the measured density (root mean square) in 45 oxide glasses and dense films.", "g_per_cm3": 7.02}, "thermal_conductivity": {"method": "Calculated by the harmonic theory of Allen and Feldman, in r²SCAN+rVV10 without spin, by our plane-wave PAW DFT code. That relaxed the cell's atoms again at its volume, to 0.003 eV/Å, and found its force constants by perturbation theory, at 500 eV and Γ. They were interpolated to 4×4×4 wavevectors, with the long-ranged forces of the Born charges. A mode's diffusivity sums its couplings to the others by the heat flux, and we gave that sum's delta function a Gaussian's standard deviation of 0.88 meV, which is four spacings of the lower half of the modes. The modes have Bose–Einstein statistics, and the structure is frozen at every temperature. Anharmonicity, the long free paths of sound waves, any electrons' heat and a film's interfaces are left out.", "known_error": "It usually reads low, and it failed its check on films. For about 55 bulk oxide glasses at room temperature, it gave a median 0.8 of the measured value, and 0.65 to 1.1 for eight in ten. About a quarter of those were measured as diffusivities, which we multiplied by our own heat capacities. For 19 oxide and nitride films the median was 0.8 too, but that range was 0.5 to 1.6, and it predicted the changes between one laboratory's films no better than assuming none. In–Zn and In–Ga–Zn oxides read 0.45 to 0.75, and no oxide of Hf or Zr could be checked. Other temperatures are nearly unchecked, and the cold values can be much lower still, as Si₃N₄'s was at 100 K.", "at_300_k_w_per_m_k": 0.744, "along_x_y_and_z_at_300_k_w_per_m_k": [0.701, 0.751, 0.78], "by_temperature_w_per_m_k": {"100 K": 0.426, "150 K": 0.559, "200 K": 0.648, "250 K": 0.705, "300 K": 0.744, "400 K": 0.789, "500 K": 0.812, "600 K": 0.826}}, "dielectric_response": {"method": "Perturbation theory in r²SCAN+rVV10 by our DFT code, on a shifted 2×2×2 mesh, with the ions' part from the harmonic modes at Γ. One soft mode can dominate that part in a cell.", "known_error": "These weren't themselves checked against measurements. In 356 oxide cells both constants were a median 2% above those of a method in VASP, whose static constant erred by about 25% against measured oxides. That one was 1.6 to 1.8 times too high for five of nine films with much La or Zr, and only 0.4 to 0.6 of the four highest measured constants, those of Nb₂O₅, SrTa₂O₆, LaLuO₃ and a bismuth borate.", "electronic_dielectric_constant": 4.42, "static_dielectric_constant": 24.2, "mean_born_charges_e": {"Hf": 4.69, "La": 4.11, "N": -3.18, "O": -2.65}}, "notes_on_the_results": {"remarks": ["1 of the 6 melts showed Bragg peaks at first, and ended amorphous only when cooled again, faster."]}, "run_times": ["r²SCAN+rVV10 relaxation, perturbation theory with a field and Allen–Feldman sums in our DFT code (96 atoms): 735 s on 16 vCPUs (AMD EPYC)."]}